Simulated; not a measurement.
{"material": "amorphous Nb₄₅Ta₃₃Hf₂₂ oxide", "nominal_atomic_percent": {"Hf": 6.49, "Nb": 13.27, "O": 70.5, "Ta": 9.73}, "how_its_cells_were_made": "The learned potential PET-MAD-S 1.6 cooled 6 melts of about 100 atoms (starting temperature 4200 to 4500 K) at 91 to 99 K/ps, with its pressure corrected to DFT's, to 45% of their starting temperature, and then to 300 K in a few ps. VASP, in r²SCAN+rVV10 without spin, then relaxed each glass's atoms and volume at 0 K. Springs kept the hot anions from pairing. So fast a quench leaves more disorder than a real glass has, and the composition may really crystallise or unmix.", "cell": "Number 5 of 6. One cell's values scatter about the glass's.", "atoms_in_the_cell": {"Hf": 6, "Nb": 14, "O": 72, "Ta": 10}, "structure": {"method": "A learned potential's quench, last relaxed in r²SCAN+rVV10 by our DFT code.", "cubic_cell_side_angstrom": 11.342, "positions_angstrom": {"Hf": [[7.71, 2.9, 5.38], [7.05, 5.16, 8.38], [2.28, 1.12, 5.69], [10.31, 11.23, 4.92], [10.63, 3.1, 4.26], [11.25, 8.9, 7.33]], "Nb": [[5.56, 3.6, 10.49], [3.39, 8.94, 5.25], [0.17, 2.86, 0.84], [6.12, 6.29, 5.56], [10.79, 8.58, 11.18], [0.74, 5.9, 1.75], [3.14, 8.56, 8.85], [9.38, 7.91, 4.44], [10.23, 5.25, 7.01], [10.0, 0.15, 1.53], [8.11, 1.74, 8.66], [5.17, 0.93, 4.49], [3.4, 4.34, 4.03], [8.52, 3.74, 1.66]], "O": [[6.86, 0.06, 4.45], [7.6, 7.73, 5.28], [8.76, 9.8, 4.62], [0.45, 1.47, 4.77], [6.72, 5.88, 3.73], [9.26, 8.6, 7.17], [8.32, 3.55, 8.67], [8.8, 7.61, 2.75], [3.3, 1.01, 3.7], [6.48, 8.66, 2.95], [1.17, 4.56, 0.53], [4.36, 9.7, 9.62], [3.99, 4.63, 10.98], [2.33, 6.99, 1.3], [1.7, 2.17, 1.79], [1.08, 9.27, 0.42], [9.6, 3.68, 6.06], [2.67, 3.13, 5.11], [5.07, 7.13, 10.13], [4.28, 1.04, 6.1], [6.87, 3.06, 1.07], [6.82, 1.79, 10.19], [5.15, 7.94, 5.06], [10.3, 2.02, 2.35], [4.5, 5.33, 5.18], [5.21, 6.3, 1.48], [7.1, 8.55, 9.29], [11.05, 4.29, 2.48], [7.37, 1.69, 7.0], [2.7, 9.02, 3.28], [0.99, 2.58, 10.36], [8.16, 5.48, 1.44], [8.16, 0.75, 1.43], [6.22, 10.65, 0.02], [6.78, 4.96, 10.44], [7.06, 4.61, 6.29], [2.31, 10.39, 5.7], [9.77, 6.24, 5.29], [0.26, 6.73, 6.97], [5.47, 3.7, 8.69], [1.58, 9.4, 8.43], [10.85, 10.74, 2.99], [11.11, 0.86, 0.29], [11.16, 8.5, 5.21], [0.39, 4.65, 5.27], [2.34, 7.31, 5.22], [10.88, 6.85, 0.57], [10.9, 10.74, 6.71], [1.6, 1.67, 7.5], [11.28, 6.98, 3.25], [1.98, 5.45, 3.43], [4.75, 10.22, 4.53], [10.08, 1.59, 8.66], [6.55, 9.82, 6.64], [8.27, 11.06, 8.77], [10.63, 8.59, 9.39], [2.58, 7.17, 10.02], [7.09, 7.97, 0.49], [9.6, 9.8, 0.57], [9.74, 3.42, 0.22], [4.27, 8.6, 0.71], [5.4, 0.87, 2.32], [4.61, 1.97, 0.23], [8.61, 3.62, 3.59], [3.72, 8.38, 7.1], [3.03, 11.08, 1.27], [5.93, 2.66, 4.51], [8.93, 5.97, 8.04], [0.04, 4.2, 8.17], [3.99, 3.39, 2.55], [6.14, 6.66, 7.42], [9.22, 1.5, 4.87]], "Ta": [[6.43, 1.01, 0.72], [2.7, 9.26, 1.49], [0.37, 2.44, 8.65], [0.68, 6.51, 4.94], [3.86, 6.45, 0.08], [7.84, 9.51, 7.9], [5.89, 8.84, 10.73], [6.94, 6.94, 2.16], [6.61, 9.47, 4.66], [3.47, 1.57, 1.83]]}}, "density": {"method": "The volume that VASP's r²SCAN+rVV10 gave after the learned potential's quench.", "known_error": "It was 4% from the measured density (root mean square) in 45 oxide glasses and dense films.", "g_per_cm3": 6.07}, "thermal_conductivity": {"method": "Calculated by the harmonic theory of Allen and Feldman, in r²SCAN+rVV10 without spin, by our plane-wave PAW DFT code. That relaxed the cell's atoms again at its volume, to 0.003 eV/Å, and found its force constants by perturbation theory, at 500 eV and Γ. They were interpolated to 4×4×4 wavevectors, with the long-ranged forces of the Born charges. A mode's diffusivity sums its couplings to the others by the heat flux, and we gave that sum's delta function a Gaussian's standard deviation of 1.1 meV, which is four spacings of the lower half of the modes. The modes have Bose–Einstein statistics, and the structure is frozen at every temperature. Anharmonicity, the long free paths of sound waves, any electrons' heat and a film's interfaces are left out.", "known_error": "It usually reads low, and it failed its check on films. For about 55 bulk oxide glasses at room temperature, it gave a median 0.8 of the measured value, and 0.65 to 1.1 for eight in ten. About a quarter of those were measured as diffusivities, which we multiplied by our own heat capacities. For 19 oxide and nitride films the median was 0.8 too, but that range was 0.5 to 1.6, and it predicted the changes between one laboratory's films no better than assuming none. In–Zn and In–Ga–Zn oxides read 0.45 to 0.75, and no oxide of Hf or Zr could be checked. Other temperatures are nearly unchecked, and the cold values can be much lower still, as Si₃N₄'s was at 100 K.", "at_300_k_w_per_m_k": 0.65, "along_x_y_and_z_at_300_k_w_per_m_k": [0.622, 0.688, 0.639], "by_temperature_w_per_m_k": {"100 K": 0.339, "150 K": 0.457, "200 K": 0.542, "250 K": 0.604, "300 K": 0.65, "400 K": 0.71, "500 K": 0.745, "600 K": 0.767}}, "dielectric_response": {"method": "Perturbation theory in r²SCAN+rVV10 by our DFT code, on a shifted 2×2×2 mesh, with the ions' part from the harmonic modes at Γ. One soft mode can dominate that part in a cell.", "known_error": "These weren't themselves checked against measurements. In 356 oxide cells both constants were a median 2% above those of a method in VASP, whose static constant erred by about 25% against measured oxides. That one was 1.6 to 1.8 times too high for five of nine films with much La or Zr, and only 0.4 to 0.6 of the four highest measured constants, those of Nb₂O₅, SrTa₂O₆, LaLuO₃ and a bismuth borate.", "electronic_dielectric_constant": 4.27, "static_dielectric_constant": 19.1, "mean_born_charges_e": {"Hf": 5.45, "Nb": 5.86, "O": -2.46, "Ta": 6.25}}, "run_times": ["r²SCAN+rVV10 relaxation, perturbation theory with a field and Allen–Feldman sums in our DFT code (102 atoms): 788 s on 16 vCPUs (AMD EPYC)."]}